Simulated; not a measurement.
{"formula": "C6H28As4N2O20Zn4", "space_group": "P-1", "property": "Bader charges", "method": {"name": "r²SCAN+rVV10, with Bader's analysis of the density", "program": "our DFT code", "known_error": "In our tests on over 100 crystals, our DFT code's and VASP's mean charges of an element differed by 0.01 e in the median, and by about 0.3 e at most, in perchlorates, where our DFT code's match a calculation with all the electrons."}, "notes": ["Sites are numbered by element in the order of the structure's list, and are given only where an element's atoms differ by 0.05 e or more.", "A Bader charge is not an oxidation state: in a salt it's usually smaller, and in an alloy it also counts how the atoms share the space.", "Our own script averages the atoms' charges, and gives any maximum of the density on a bond between two like atoms of a non-metal or metalloid to those atoms.", "The remaining notes are on the crystal's structure and ground state.", "The gap in r²SCAN+rVV10 is typically 20 to 30% too narrow, by our tests."], "structure": {"cell": {"a": 6.604, "b": 7.986, "c": 11.231, "alpha": 103.08, "beta": 101.04, "gamma": 96.36}, "sites": [["N", "2i", 0.2061, 0.2026, 0.0564], ["H", "2i", -0.0004, 0.6877, 0.7042], ["H", "2i", 0.0636, 0.6789, 0.9605], ["H", "2i", 0.0609, 0.3028, 0.9088], ["H", "2i", 0.1169, -0.0018, 0.893], ["H", "2i", 0.1735, 0.4587, 0.0554], ["H", "2i", 0.2099, 0.94, 0.0368], ["H", "2i", 0.2126, 0.225, 0.1538], ["H", "2i", 0.2499, 0.1607, 0.7352], ["H", "2i", 0.3144, 0.7624, 0.2529], ["H", "2i", 0.4204, 0.0359, 0.7433], ["H", "2i", 0.4317, 0.2076, 0.9469], ["H", "2i", 0.4754, 0.633, 0.2303], ["H", "2i", 0.4941, 0.3694, 0.093], ["H", "2i", 0.4873, 0.8509, 0.9077], ["Zn", "2i", 0.1579, 0.8846, 0.5494], ["Zn", "2i", 0.3389, 0.5629, 0.4082], ["C", "2i", 0.0843, 0.3299, 0.0103], ["C", "2i", 0.1109, 0.0185, 0.9919], ["C", "2i", 0.4275, 0.2343, 0.0458], ["As", "2i", 0.1797, 0.4596, 0.656], ["As", "2i", 0.3212, 0.1283, 0.3703], ["O", "2i", 0.0596, 0.6448, 0.4269], ["O", "2i", 0.143, 0.0685, 0.4499], ["O", "2i", 0.1517, 0.6745, 0.7154], ["O", "2i", 0.2407, 0.2941, 0.3083], ["O", "2i", 0.2658, 0.0364, 0.727], ["O", "2i", 0.2744, 0.3773, 0.775], ["O", "2i", 0.3306, 0.9672, 0.2471], ["O", "2i", 0.3312, 0.6375, 0.2435], ["O", "2i", 0.3526, 0.4659, 0.5651], ["O", "2i", 0.44, 0.8135, 0.5308]], "relaxed_in": "r²SCAN+rVV10", "starting_structure": "a measured one from the Crystallography Open Database"}, "values": {"mean_charges_e": {"N": -1.1, "H": 0.31, "Zn": 1.43, "C": 0.25, "As": 2.83, "O": -1.26}, "charges_of_unlike_sites_e": {"H1": 0.64, "H2": 0.05, "H3": 0.11, "H4": 0.1, "H5": 0.1, "H6": 0.09, "H7": 0.52, "H8": 0.64, "H9": 0.65, "H10": 0.63, "H11": 0.07, "H12": 0.63, "H13": 0.1, "H14": 0.07}, "mean_basin_volumes_Å3": {"N": 8.7, "H": 4.0, "Zn": 9.1, "C": 8.7, "As": 7.8, "O": 15.5}}, "ground_state": {"method": "r²SCAN+rVV10", "program": "our DFT code", "energy_above_hull_meV_per_atom": 102, "magnetic_order": "none"}, "run_times": {"this_property": ["Our DFT code, r²SCAN+rVV10 single point with Bader charges (64 atoms, 80 k-points): 49 s on 16 vCPUs (AMD EPYC)."]}}